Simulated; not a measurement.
{"formula": "Y2Ir4ZnSi3", "space_group": "P-4m2", "property": "orbital make-up of the electronic states", "method": {"name": "r²SCAN, with Löwdin's projections of the states", "program": "our DFT code", "known_error": "In our tests on 61 crystals, our DFT code and VASP agreed within 0.05 eV on a centre and 1 point on a share nine times in ten, but another choice of orbitals often changes a share by 10 to 60% of itself, and typically moves a centre by 0.1 eV, or by 0.3 for an early metal's d and 0.7 for a metal's p."}, "notes": ["Our DFT code projects the states on free atoms' orbitals, made orthogonal by Löwdin's method, and our own script averages over energy, so counts and shares are approximate.", "A shell's centre is the mean energy of the middle 80% of its filled states, over all its element's atoms, and its marks are the means around their 10% and 90% points. Its count includes its share of the bonds, so a formally empty shell has one too.", "In our tests against measurement (in arXiv:1505.05245 and arXiv:2007.11150), r²SCAN put the d states of Zn and Cd 1.6 to 3.2 eV too high.", "Energies are from the Fermi level, and states are counted down to −12 eV, or −17 for Y 4d, Zn 3d and Si 3p. A shell may have gaps between its marks, so its centre is a mean and needn't be a level. Weight in a distant band can pull a mark far out, and the centre too.", "Densities of states are of both spins, and are converged to about 5%, except beside narrow peaks and in dips. Those at the Fermi level are averaged over about 0.1 eV, so beside a steep edge they take in its tail.", "The rest of the states lies in shells that aren't named, such as most elements' outer s, or in no orbital, as between the atoms. Most metals' empty p shells aren't projected on, so their neighbours' counts and shares take in part of that weight.", "The d shell of Y is wide enough to take in part of the neighbours' states, so its weight in the filled states and at the Fermi level can be too high.", "These states are calculated without spin–orbit coupling, which would split Ir 5d."], "structure": {"cell": {"a": 4.101, "c": 9.961}, "sites": [["Y", "2g", 0, 0.5, 0.2514], ["Ir", "1a", 0, 0, 0], ["Ir", "1b", 0.5, 0.5, 0], ["Ir", "2g", 0, 0.5, 0.637], ["Zn", "1c", 0.5, 0.5, 0.5], ["Si", "1d", 0, 0, 0.5], ["Si", "2g", 0, 0.5, 0.8719]], "relaxed_in": "r²SCAN", "starting_structure": "a calculated one from the Alexandria database"}, "values": {"filled_shells": {"Y 4d": {"electrons_per_atom": 2.1, "centre_eV": -3.07, "lower_mark_eV": -7.8, "upper_mark_eV": -0.3}, "Ir 5d": {"electrons_per_atom": 8.2, "centre_eV": -3.34, "lower_mark_eV": -5.9, "upper_mark_eV": -1.6}, "Zn 3d": {"electrons_per_atom": 9.9, "centre_eV": -7.59, "lower_mark_eV": -7.7, "upper_mark_eV": -6.6}, "Si 3p": {"electrons_per_atom": 2.9, "centre_eV": -4.37, "lower_mark_eV": -6.8, "upper_mark_eV": -1.0}}, "states_at_the_fermi_level_per_eV_per_atom": 0.65, "mean_states_per_eV_per_atom_in_ranges_from_the_fermi_level": {"−1.5 to 0 eV": 0.4, "−0.3 to 0 eV": 0.53, "0 to 0.3 eV": 0.54, "0 to 1.5 eV": 0.45}, "shares_at_the_fermi_level_percent": {"Ir 5d": 29, "Y 4d": 29, "Si 3p": 24, "the rest": 16}, "states_at_the_fermi_level_per_eV_per_atom_of_its_element": {"Y 4d": 0.95, "Ir 5d": 0.48, "Zn 3d": 0.026, "Si 3p": 0.53}}, "ground_state": {"method": "r²SCAN", "program": "our DFT code", "energy_above_hull_meV_per_atom": 13, "magnetic_order": "none"}, "notes_on_the_results": {"notes": ["Within 1.5 eV of the Fermi level the density of states, per eV and atom and averaged over about 0.1 eV, is highest (0.65) at the Fermi level. Within 1.5 eV of the Fermi level it is lowest (0.28) at +0.45 eV."]}, "run_times": {"this_property": ["Our DFT code, r²SCAN single point with density of states (10 atoms, 324 k-points, 1,792-point k-mesh for the density of states): 30 s on 16 vCPUs (AMD EPYC)."]}}